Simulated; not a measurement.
{"formula": "LaAg6Al2", "space_group": "P4/mmm", "property": "plasma frequency and Fermi velocity", "method": {"name": "r²SCAN", "program": "The DFT code and BoltzTraP2 26.3.1", "known_error": "In our tests on 28 metals, its plasma frequencies missed the measured ones by 13% in the median and were mostly too high, most of all in the magnets Fe and FeSn, at 1.7 and 2.6 times the measured."}, "notes": ["BoltzTraP2 interpolated the bands from 726 irreducible k-points. The sums over the Fermi surface are at 300 K, without spin–orbit coupling. The plasma frequency is Drude's, unscreened. All electrons are taken to have one mean free path λ, which isn't calculated. Correlations that make electrons heavier are left out."], "structure": {"cell": {"a": 4.516, "c": 8.694}, "sites": [["La", "1a", 0, 0, 0], ["Ag", "1b", 0, 0, 0.5], ["Ag", "1d", 0.5, 0.5, 0.5], ["Ag", "4i", 0, 0.5, 0.2998], ["Al", "2h", 0.5, 0.5, 0.1485]], "relaxed_in": "r²SCAN", "starting_structure": "a calculated one from the Alexandria database"}, "values": {"plasma_frequency_eV": 4.79, "rms_fermi_velocity_1e5_m_per_s": 6.63, "resistivity_times_mean_free_path_1e-16_ohm_m2": 15.2, "lowest_plasma_frequency_eV": 4.71, "highest_plasma_frequency_eV": 4.94, "resistivity_times_mean_free_path_along_best_axis_1e-16_ohm_m2": 14.2, "resistivity_times_mean_free_path_along_worst_axis_1e-16_ohm_m2": 15.7}, "ground_state": {"method": "r²SCAN", "program": "dft", "energy_above_hull_meV_per_atom": 39, "magnetic_order": "none"}, "notes_on_the_results": {"notes": ["The plasma frequency is 4.71 eV in the ab plane and 4.94 along c, with a root mean square of 4.79. On their own k-mesh, these sums have 0.39 states per eV and atom at the Fermi level.", "The resistivity times λ is 15.7 × 10⁻¹⁶ Ω m² in the ab plane and 14.2 along c, with a harmonic mean of 15.2."]}, "run_times": {"this_property": ["r²SCAN single point with band energies (9 atoms, 294 k-points, bands at 54 k-points): 15 s on 4 vCPUs (AMD EPYC).", "r²SCAN single point with band energies, 6 runs (9 atoms, 294 k-points): from 9 s (bands at 126 k-points) to 18 s (bands at 726 k-points) on 16 vCPUs (AMD EPYC), summing to 78 s.", "BoltzTraP2, band interpolation and Boltzmann transport, 4 runs (9 atoms, 8 bands): from 8 s (288 irreducible k-points) to 10 s (726 irreducible k-points) on 4 vCPUs (Intel Xeon), summing to 38 s.", "Together these used 24 vCPU-minutes."]}}